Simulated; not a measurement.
{"formula": "SrCaMgAs2", "space_group": "Cmc2_1", "property": "second-order optical susceptibility", "method": {"name": "r²SCAN perturbation theory to third order, for the electrons at low frequency with the ions held, on the structure from r²SCAN+rVV10", "program": "The DFT code, with our own scripts for the figures over directions", "known_error": "In our tests on CdTe, ZnGeP₂, GaAs and ZnO, whose gaps in r²SCAN are under 1.5 eV, the largest entries were 1.2, 1.2, 1.35 and 3.2 times those measured with infrared light (ZnO's by Zu et al., arXiv:2304.14532), and a smaller entry was far rougher."}, "notes": ["The response has local fields but no excitons, and keeps r²SCAN's own gap, which is about 1.3 eV on its k-mesh, though a mesh can miss the band edges.", "d is half of χ⁽²⁾, in Voigt's notation with x, y and z along a, b and c. Symmetry, and Kleinman's at low frequency, gives the entries that aren't listed, and all change sign in the inverted crystal.", "A powder's d is Kurtz and Perry's root mean square over orientations, which ignores phase matching. The largest d is a size, without its sign.", "The remaining notes are on the crystal's structure and ground state.", "The gap in r²SCAN+rVV10 is typically 20 to 30% too narrow, by our tests."], "values": {"powder_d_pm_per_V": 9.36, "largest_d_with_pump_and_harmonic_polarised_alike_pm_per_V": 13.3, "light_polarised_for_that_d": "at θ = 42° from z and φ = 0° from x", "d_pm_per_V": {"d33": -10.7, "d32": 10.7, "d31": -8.89}, "refractive_indices_for_light_polarised": {"along a": 2.786, "along b": 2.771, "along c": 2.782}, "miller_ratio_pm_per_V": 0.031}, "structure": {"cell": {"a": 4.376, "b": 16.999, "c": 7.066}, "sites": [["Sr", "4a", 0, 0.1994, 0], ["Ca", "4a", 0, 0.0282, 0.309], ["Mg", "4a", 0, 0.404, 0.1455], ["As", "4a", 0, 0.1695, 0.5476], ["As", "4a", 0, 0.4419, 0.519]], "relaxed_in": "r²SCAN+rVV10", "starting_structure": "a calculated one, made by putting other elements into a structure from the Materials Project or the Crystallography Open Database and relaxing it with the learned potential PET-OMat"}, "ground_state": {"method": "r²SCAN+rVV10", "program": "dft", "energy_above_hull_meV_per_atom": 0, "magnetic_order": "none"}, "notes_on_the_results": {"notes": ["Miller's ratio is the powder's d over the cube of the mean linear susceptibility. The run bounds its own numerical error at 0.02 pm/V in an entry of d."]}, "run_times": {"this_property": ["r²SCAN DFPT Raman tensors and χ⁽²⁾ with their ground state (10 atoms, 48 k-points, 384-point k-mesh for the density and further k-points of its own for the field's response): 6.6 min on 16 vCPUs (AMD EPYC)."]}}